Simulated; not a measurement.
{"formula": "Y2RhZn16", "space_group": "R3m", "property": "orbital make-up of the electronic states", "method": {"name": "r²SCAN, with Löwdin's projections of the states", "program": "our DFT code", "known_error": "In our tests on 61 crystals, our DFT code and VASP agreed within 0.05 eV on a centre and 1 point on a share nine times in ten, but another choice of orbitals often changes a share by 10 to 60% of itself, and typically moves a centre by 0.1 eV, or by 0.3 for an early metal's d and 0.7 for a metal's p."}, "notes": ["Our DFT code projects the states on free atoms' orbitals, made orthogonal by Löwdin's method, and our own script averages over energy, so counts and shares are approximate.", "A shell's centre is the mean energy of the middle 80% of its filled states, over all its element's atoms, and its marks are the means around their 10% and 90% points. Its count includes its share of the bonds, so a formally empty shell has one too.", "In our tests against measurement (in arXiv:1505.05245 and arXiv:2007.11150), r²SCAN put the d states of Zn and Cd 1.6 to 3.2 eV too high.", "Energies are from the Fermi level, and states are counted down to −12 eV, or −17 for Y 4d and Zn 3d. A shell may have gaps between its marks, so its centre is a mean and needn't be a level. Weight in a distant band can pull a mark far out, and the centre too.", "Densities of states are of both spins, and are converged to about 5%, except beside narrow peaks and in dips. Those at the Fermi level are averaged over about 0.1 eV, so beside a steep edge they take in its tail.", "The d shell of Y is wide enough to take in part of the neighbours' states, so its weight in the filled states and at the Fermi level can be too high."], "caution": "Some of these results are doubtful; see the notes after them.", "values": {"filled_shells": {"Y 4d": {"electrons_per_atom": 2.9, "centre_eV": -2.12, "lower_mark_eV": -6.7, "upper_mark_eV": -0.3}, "Rh 4d": {"electrons_per_atom": 8.8, "centre_eV": -2.22, "lower_mark_eV": -4.5, "upper_mark_eV": -1.0}, "Zn 3d": {"electrons_per_atom": 10.0, "centre_eV": -7.7, "lower_mark_eV": -8.4, "upper_mark_eV": -7.1}}, "states_at_the_fermi_level_per_eV_per_atom": 0.41, "mean_states_per_eV_per_atom_in_ranges_from_the_fermi_level": {"−1.5 to 0 eV": 0.39, "−0.3 to 0 eV": 0.37, "0 to 0.3 eV": 0.32, "0 to 1.5 eV": 0.24}, "shares_at_the_fermi_level_percent": {"Y 4d": 31, "Rh 4d": 8, "Zn 3d": 2, "the rest": 58}, "states_at_the_fermi_level_per_eV_per_atom_of_its_element": {"Y 4d": 1.2, "Rh 4d": 0.64, "Zn 3d": 0.01}}, "structure": {"cell": {"a": 8.854, "c": 12.934}, "sites": [["Y", "3a", 0, 0, 0], ["Y", "3a", 0, 0, 0.3306], ["Rh", "3a", 0, 0, 0.5622], ["Zn", "3a", 0, 0, 0.7623], ["Zn", "9b", 0.164, 0.836, 0.4932], ["Zn", "9b", 0.1653, 0.8347, 0.1461], ["Zn", "9b", 0.172, 0.828, 0.8426], ["Zn", "18c", 0.0446, 0.3775, 0.3257]], "relaxed_in": "r²SCAN", "starting_structure": "a calculated one from the Alexandria database"}, "ground_state": {"method": "r²SCAN", "program": "our DFT code", "energy_above_hull_meV_per_atom": 11, "magnetic_order": "none"}, "notes_on_the_results": {"notes": ["Within 1.5 eV of the Fermi level the density of states, per eV and atom and averaged over about 0.1 eV, is highest (0.49) at −1.25 eV. Within 1.5 eV of the Fermi level it is lowest (0.17) at +1.20 eV.", "The rest of the states lies in shells that aren't named, such as most elements' outer s, or in no orbital, as between the atoms. At the Fermi level it is so large that the named shells are a poor description. Most metals' empty p shells aren't projected on, so their neighbours' counts and shares take in part of that weight."]}, "run_times": {"this_property": ["Our DFT code, r²SCAN single point with density of states (19 atoms, 6×6×6 k-mesh, 10×10×10 k-mesh for the density of states): 74 s on 16 vCPUs (AMD EPYC)."]}}